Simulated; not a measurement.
{"reaction": "[Ta(OH)5]2 → 2 Ta(OH)5", "what": "Splitting the dimer of pentahydroxotantalum, in the gas", "ligands": {"OH": "hydroxo"}, "about": "Each species is calculated as one uncharged molecule in vacuum, in its lowest form found, whatever its form in a real solid, liquid or vapour. Molecules are chosen to fill series, and some have never been made.", "series": ["Splitting the dimer of M(OH)5, in the gas", "Splitting the dimer of TaZ5, in the gas"], "method": {"program": "The DFT code, in Gaussian basis sets, with all electrons and scalar relativity (X2C).", "structures": "Shapes, conformers and spins were searched with the learned potential OrbMol-v2. The lowest few of each spin were then relaxed in PBE0-D3(BJ), which also gave the harmonic vibrations. That used x2c-TZVPPall on C and H, and the energies' basis on other atoms.", "energies": "Single points on those structures, each with a search for lower electronic states, in x2c-TZVPPall (quadruple zeta from K on) with added diffuse functions, and with no counterpoise correction. Open shells are unrestricted, and so is a singlet where that lowers it. Each species has the spin that is lowest in ωB97M-V, which is the main method. ωB97M(2) is a double hybrid.", "CCSD(T)": "On restricted Hartree–Fock orbitals, in x2c-TZVPPall, plus MP2's change on going to x2c-QZVPPall with added diffuse functions. Hf to Hg instead have cc-pwCVTZ-PP and cc-pwCVQZ-PP, with core potentials. The valence is correlated, with any shells just under it, and the rest is frozen. It isn't extrapolated to a complete basis.", "thermal_terms": "An ideal gas at 1 bar, of rigid rotors with PBE0-D3(BJ)'s unscaled harmonic vibrations. The entropy of modes under about 100 cm⁻¹ is damped by Grimme's formula. Only one conformer counts, so entropies and free energies of floppy molecules are rough. All the methods share these terms, and the spin–orbit shift.", "charges_and_bond_orders": "Intrinsic charges and spin populations come from the DFT code's own form of intrinsic atomic orbitals, and bond orders are Wiberg–Mayer indices in similar orbitals.", "spin_orbit_coupling": "Its shift is that of self-consistent two-component PBE0, in a triple-zeta basis with spin–orbit core potentials on heavy atoms. A light degenerate radical has its first-order lowering instead, and a free F, Cl or Br atom has its hydride's shift plus that lowering (an atom's from the DFT code's built-in PBE atom)."}, "check_against_measurements": "This reaction counts as unchecked, as the check had too few cases like it. On 20 measured enthalpies of splitting dimers (halides of Li, Na, K, Al, Ga, In, Sn and Fe, and Al2Me6), ωB97M-V is off by a mean of 5 kJ/mol (3.1%), and passes the marks that were set beforehand.", "check_of_the_search": "Of 139 random reactions that were searched again, with 2.5 times the effort and other random starts, 0 of 263 species and 2 of 32 saddles came out over 4 kJ/mol lower. The largest fall in a barrier was 41 kJ/mol (13%). The reaction enthalpies moved by a mean of 0.1 kJ/mol (0.04%). That leaves out 1 whose repeat hadn't ended.", "products_less_reactants": {"enthalpy_at_298_K_kJ_per_mol": {"ωB97M-V": 150.0, "PBE0-D3(BJ)": 136.2, "r²SCAN-D4": 143.7, "ωB97M(2)": 159.3, "CCSD(T)": 159.0}, "agreement": "The 5 values agree on its sign. They span 23 kJ/mol, or 15% of ωB97M-V's.", "its_parts_kJ_per_mol": {"ωB97M-V electronic energy": 160.6, "spin–orbit shift": -0.6, "PBE0-D3(BJ) zero-point energy": -15.5, "heating to 298 K": 5.5}, "PBE0-D3(BJ)_entropy_at_298_K_J_per_mol_K": 240, "ωB97M-V_Gibbs_energy_at_1_bar_kJ_per_mol": {"298 K": 79, "500 K": 30, "700 K": -17}, "D3(BJ)_dispersion's_part_of_PBE0's_value_kJ_per_mol": 24.6}, "ceilings_on_the_rate": {"method": "A rough ceiling, as no path was searched: the equilibrium constant, times the rate at which the two products would rejoin if every collision of hard spheres 5 Å across did so, and at most kT/h. A barrier to rejoining, a change of spin or the need to line up makes the real rate lower, perhaps by powers of ten. It's the forward rate alone, in the high-pressure limit, so a small molecule at a reactor's pressure can be far slower, and a surface far faster. The rates aren't checked against measurements, and an error of 10 kJ/mol changes one 8-fold at 300 °C. The methods share their entropies, whose error can be tenfold too, and isn't in the spread.", "200 °C": {"log10_of_the_rate_per_s": {"ωB97M-V": 5.2, "PBE0-D3(BJ)": 6.7, "r²SCAN-D4": 5.9, "ωB97M(2)": 4.1, "CCSD(T)": 4.2}, "spread_across_methods_in_powers_of_ten": 2.6, "in_ωB97M-V": {"set_by": "the products' parting", "ΔH_kJ_per_mol": 150, "log10_of_the_prefactor_of_exp(−ΔH/RT)_per_s": 21.7}}, "300 °C": {"log10_of_the_rate_per_s": {"ωB97M-V": 8.0, "PBE0-D3(BJ)": 9.3, "r²SCAN-D4": 8.6, "ωB97M(2)": 7.2, "CCSD(T)": 7.2}, "spread_across_methods_in_powers_of_ten": 2.1, "in_ωB97M-V": {"set_by": "the products' parting", "ΔH_kJ_per_mol": 150, "log10_of_the_prefactor_of_exp(−ΔH/RT)_per_s": 21.6}}, "400 °C": {"log10_of_the_rate_per_s": {"ωB97M-V": 10.0, "PBE0-D3(BJ)": 11.1, "r²SCAN-D4": 10.5, "ωB97M(2)": 9.3, "CCSD(T)": 9.3}, "spread_across_methods_in_powers_of_ten": 1.8, "in_ωB97M-V": {"set_by": "the products' parting", "ΔH_kJ_per_mol": 149, "log10_of_the_prefactor_of_exp(−ΔH/RT)_per_s": 21.5}}}, "species": [{"species": "[Ta(OH)5]2", "name": "pentahydroxotantalum dimer", "formula": "H10O10Ta2", "spin": "singlet", "starts_relaxed": {"by the learned potential": 80, "by DFT, until clearly higher": 4}, "in_PBE0-D3(BJ)": {"bonds_to_the_centre": [{"ligand": "OH", "count": 6, "distances_Å": {"Ta–O": 1.895}, "bond_order": 1.02, "relaxed_force_constant_N_per_m": 359, "ligand's_intrinsic_charge_e": -0.37}, {"ligand": "OH", "count": 2, "distances_Å": {"Ta–O": 1.995}, "bond_order": 0.74, "relaxed_force_constant_N_per_m": 251, "ligand's_intrinsic_charge_e": -0.44}, {"ligand": "OH", "count": 2, "binds": "bridging", "distances_Å": {"Ta–O": [2.104, 2.21]}, "sum_of_those_bonds'_orders": 0.88, "ligand's_intrinsic_charge_e": -0.42}], "angles_degrees": {"O–Ta–O": [74, 76, 81, 84, 87, 93, 96, 97, 99, 100, 102, 158, 159, 174]}, "distance_between_the_centres_Å": 3.443, "bond_order_between_the_centres": 0.0, "centre's_charge_e": {"intrinsic": 1.92, "Bader": 3.1}, "dipole_moment_D": 0.01, "highest_filled_level_eV": -8.61, "orbital_gap_eV": 7.72, "zero_point_energy_kJ_per_mol": 364.5, "entropy_at_298_K_J_per_mol_K": 574, "strongest_harmonic_infrared_bands_[cm⁻¹,km/mol]": [[485, 763], [926, 354], [3605, 1072], [3952, 440], [3962, 288]], "atoms_Å": "Ta 0.000 0.000 0.000; O 0.046 -1.894 -0.073; H -0.769 -2.423 -0.103; O 1.030 0.480 -1.520; H 0.764 0.670 -2.417; O 1.333 0.180 1.327; H 1.828 -0.497 1.783; O -0.784 1.824 0.196; H -0.292 2.537 -0.212; O -1.680 -0.326 -1.399; H -1.505 -1.128 -1.898; Ta -3.377 -0.641 -0.196; O -3.423 1.253 -0.122; H -2.607 1.783 -0.093; O -4.407 -1.120 1.324; H -4.139 -1.310 2.221; O -4.710 -0.822 -1.521; H -5.206 -0.144 -1.978; O -2.593 -2.464 -0.393; H -3.086 -3.178 0.017; O -1.697 -0.316 1.204; H -1.872 0.488 1.703"}}, {"species": "Ta(OH)5", "name": "pentahydroxotantalum", "formula": "H5O5Ta", "spin": "singlet", "starts_relaxed": {"by the learned potential": 40, "by DFT, until clearly higher": 2}, "in_PBE0-D3(BJ)": {"bonds_to_the_centre": [{"ligand": "OH", "count": 2, "distances_Å": {"Ta–O": 1.909}, "bond_order": 0.94, "relaxed_force_constant_N_per_m": 305, "ligand's_intrinsic_charge_e": -0.38}, {"ligand": "OH", "count": 2, "distances_Å": {"Ta–O": 1.938}, "bond_order": 0.88, "relaxed_force_constant_N_per_m": 301, "ligand's_intrinsic_charge_e": -0.42}, {"ligand": "OH", "count": 1, "distances_Å": {"Ta–O": 1.89}, "bond_order": 0.99, "relaxed_force_constant_N_per_m": 341, "ligand's_intrinsic_charge_e": -0.35}], "angles_degrees": {"O–Ta–O": [82, 89, 90, 92, 93, 94, 116, 121, 123, 171]}, "centre's_charge_e": {"intrinsic": 1.93, "Bader": 3.07}, "dipole_moment_D": 1.32, "highest_filled_level_eV": -8.68, "orbital_gap_eV": 7.77, "zero_point_energy_kJ_per_mol": 174.5, "entropy_at_298_K_J_per_mol_K": 407, "strongest_harmonic_infrared_bands_[cm⁻¹,km/mol]": [[609, 225], [632, 337], [660, 285], [3924, 316], [4014, 230]], "atoms_Å": "Ta 0.000 0.000 0.000; O -1.787 0.470 0.479; H -2.077 1.374 0.347; O 0.235 -0.681 -1.761; H 0.443 -0.095 -2.489; O 1.528 0.353 1.139; H 1.827 -0.353 1.712; O -0.162 -1.714 0.779; H -0.133 -2.401 1.436; O 0.325 1.815 -0.566; H 1.008 2.401 -0.246"}}], "notes_on_the_results": {"remarks": ["The dimer is bridged by 2 OH."]}, "run_times": ["search over shapes, conformers and spins, with the learned potential OrbMol-v2, 2 runs (11 to 22 atoms): 117 to 588 s each on 4 vCPUs (AMD EPYC).", "PBE0-D3(BJ) relaxations and vibrations, in the DFT code (22 atoms): 2,093 s on 16 vCPUs (AMD EPYC).", "single points in four functionals, with PBE0's charges and bond orders, in the DFT code (22 atoms): 194 s on 16 vCPUs (AMD EPYC).", "PBE0-D3(BJ) relaxations and vibrations, in the DFT code (11 atoms): 383 s on 8 vCPUs (AMD EPYC).", "single points in four functionals, with PBE0's charges and bond orders, in the DFT code (11 atoms): 83 s on 8 vCPUs (AMD EPYC).", "PBE0 single points without and with spin–orbit coupling, in the DFT code (22 atoms): 55 s on 8 vCPUs (AMD EPYC).", "CCSD(T) in a triple-zeta basis, and MP2 in a quadruple-zeta one, in the DFT code (22 atoms): 56 s on one H200.", "PBE0 single points without and with spin–orbit coupling, in the DFT code (11 atoms): 12 s on 4 vCPUs (AMD EPYC).", "CCSD(T) in a triple-zeta basis, and MP2 in a quadruple-zeta one, in the DFT code (11 atoms): 123 s on 16 vCPUs (AMD EPYC)."]}